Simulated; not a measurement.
{"formula": "Fe6AlGe", "space_group": "P4/mmm", "property": "phonon spectrum", "method": {"name": "harmonic phonons by finite displacements in r²SCAN", "program": "The DFT code for the forces and phonopy 4.13 for the interpolation, with our own scripts for the force constants and sums", "known_error": "In our tests on crystals that r²SCAN makes magnetic metals, the highest optical frequency at Γ, without any longitudinal shift, was typically 4% from the measured one and at worst 19% (12 crystals), but it gave a stable ferromagnet (hcp Co) a large imaginary mode in two programs."}, "notes": ["The force constants are from frozen waves at 10 distinct wavevectors, on a superlattice that is at least 14 Å across.", "The electrons are smeared by 0.15 eV, which weakens any anomaly that comes from the Fermi surface.", "The sums over the modes are given whether or not the crystal survives to each temperature, and leave out anharmonicity, thermal expansion, the electrons' part and the spins' part.", "The k-points can move a metal's low modes far: in our tests a denser mesh raised one by half in one metal, and made a large imaginary one real in another.", "An instability that the Fermi surface causes between the calculated wavevectors could be missed, as could a weak one to a uniform strain.", "The Debye temperature is that of a Debye spectrum with the same mean frequency, and can lie far from the usual one, which rests on the sound waves.", "The dispersion's lines are in the reciprocal axes of the conventional cell, and run from Γ up to the wave that doubles the primitive cell. A point with * is interpolated, which is least sure for the lowest branches, and can make a real mode imaginary.", "The remaining notes are on the crystal's structure and ground state.", "r²SCAN puts the magnetic metals Cr, Fe and Co too low in energy beside many of their compounds, so one that has been made can seem unstable, most of all where that element is among its competing phases.", "r²SCAN can give a metal moments that are too large, or that the real one lacks, and can choose the wrong order."], "structure": {"cell": {"a": 3.646, "c": 7.302}, "sites": [["Fe", "1a", 0, 0, 0], ["Fe", "1b", 0, 0, 0.5], ["Fe", "4i", 0, 0.5, 0.2503], ["Al", "1c", 0.5, 0.5, 0], ["Ge", "1d", 0.5, 0.5, 0.5]], "relaxed_in": "r²SCAN", "starting_structure": "a calculated one, made by putting other elements into a structure from the Materials Project or the Crystallography Open Database and relaxing it with the learned potential PET-OMat"}, "values": {"has_imaginary_modes": false, "highest_frequency_cm-1": 373, "optical_frequencies_at_gamma_cm-1": [163, 163, 167, 167, 187, 197, 211, 223, 224, 224, 237, 237, 237, 257, 257, 266, 287, 287, 358, 359, 359], "frequencies_at_zone_boundary_cm-1": {"Z": [89, 89, 95, 95, 106, 121, 192, 192, 194, 221, 226, 230, 230, 235, 235, 239, 252, 252, 273, 293, 293, 353, 358, 358], "M": [119, 132, 133, 144, 144, 144, 154, 163, 163, 170, 172, 172, 209, 227, 227, 249, 252, 273, 282, 282, 297, 368, 373, 373], "X": [120, 142, 147, 155, 161, 164, 164, 181, 187, 210, 210, 224, 227, 228, 229, 235, 253, 258, 258, 262, 273, 335, 337, 350], "R": [123, 123, 135, 157, 164, 176, 180, 184, 191, 194, 196, 209, 229, 239, 242, 247, 249, 249, 262, 262, 265, 334, 335, 349], "A": [128, 129, 145, 145, 158, 161, 163, 164, 164, 167, 170, 192, 192, 197, 197, 221, 279, 281, 294, 294, 297, 365, 370, 370]}, "dispersion_cm-1": {"(ζ, 0, 0)": {"ζ = 0": [0, 0, 0, 163, 163, 167, 167, 187, 197, 211, 223, 224, 224, 237, 237, 237, 257, 257, 266, 287, 287, 358, 359, 359], "ζ = 1/8*": [47, 47, 59, 145, 158, 167, 170, 192, 203, 205, 216, 222, 233, 237, 238, 241, 249, 255, 272, 283, 284, 355, 356, 356], "ζ = 1/4*": [92, 92, 115, 123, 145, 177, 180, 180, 189, 213, 215, 217, 224, 237, 241, 246, 248, 256, 274, 274, 275, 346, 349, 353], "ζ = 3/8*": [115, 132, 133, 140, 161, 163, 170, 180, 197, 199, 214, 216, 216, 237, 244, 247, 251, 251, 261, 271, 271, 339, 339, 351], "ζ = 1/2": [120, 142, 147, 155, 161, 164, 164, 181, 187, 210, 210, 224, 227, 228, 229, 235, 253, 258, 258, 262, 273, 335, 337, 350]}, "(ζ, ζ, 0)": {"ζ = 0": [0, 0, 0, 163, 163, 167, 167, 187, 197, 211, 223, 224, 224, 237, 237, 237, 257, 257, 266, 287, 287, 358, 359, 359], "ζ = 1/8*": [31, 65, 100, 143, 161, 161, 163, 190, 204, 211, 213, 219, 233, 234, 237, 244, 250, 250, 277, 278, 284, 348, 355, 358], "ζ = 1/4": [66, 124, 137, 154, 156, 158, 172, 184, 189, 190, 198, 213, 217, 225, 230, 233, 257, 262, 277, 281, 283, 338, 355, 362], "ζ = 3/8*": [101, 135, 145, 148, 150, 153, 164, 168, 176, 180, 183, 186, 187, 227, 229, 241, 265, 267, 276, 282, 289, 360, 363, 369], "ζ = 1/2": [119, 132, 133, 144, 144, 144, 154, 163, 163, 170, 172, 172, 209, 227, 227, 249, 252, 273, 282, 282, 297, 368, 373, 373]}, "(0, 0, ζ)": {"ζ = 0": [0, 0, 0, 163, 163, 167, 167, 187, 197, 211, 223, 224, 224, 237, 237, 237, 257, 257, 266, 287, 287, 358, 359, 359], "ζ = 1/8*": [23, 23, 30, 150, 150, 177, 177, 179, 197, 212, 224, 224, 228, 236, 237, 237, 256, 256, 267, 288, 288, 357, 359, 359], "ζ = 1/4*": [46, 46, 59, 133, 133, 161, 185, 185, 195, 214, 226, 226, 234, 235, 236, 236, 255, 255, 269, 290, 290, 355, 358, 358], "ζ = 3/8*": [69, 69, 86, 113, 113, 139, 190, 190, 195, 218, 228, 228, 230, 235, 235, 238, 253, 253, 272, 292, 292, 353, 358, 358], "ζ = 1/2": [89, 89, 95, 95, 106, 121, 192, 192, 194, 221, 226, 230, 230, 235, 235, 239, 252, 252, 273, 293, 293, 353, 358, 358]}}, "density_of_states": {"bin_width_cm-1": 20, "percent_of_modes": [0, 0, 1, 1, 2, 4, 5, 8, 11, 11, 10, 11, 9, 9, 6, 0, 2, 9, 2]}, "mean_frequency_cm-1": 219, "mean_frequency_by_element_cm-1": {"Fe": 210, "Al": 311, "Ge": 183}, "debye_temperature_of_the_mean_frequency_K": 420, "widest_gap_cm-1": 37, "branch_groups": [{"branches": 21, "range_cm-1": [0, 297], "kinetic_energy_percent": {"Fe": 82, "Ge": 14}}, {"branches": 3, "range_cm-1": [334, 373], "kinetic_energy_percent": {"Al": 73, "Fe": 26}}], "zero_point_energy_meV_per_atom": 40.8, "vibrational_free_energy_meV_per_atom": {"50 K": 41, "100 K": 39, "200 K": 26, "298 K": 3, "600 K": -107, "1000 K": -313}, "vibrational_entropy_J_per_K_mol_atoms": {"50 K": 1.2, "100 K": 6.3, "200 K": 17.8, "298 K": 26.3, "600 K": 42.9, "1000 K": 55.4}, "isochoric_heat_capacity_J_per_K_mol_atoms": {"50 K": 3.4, "100 K": 12.1, "200 K": 20.1, "298 K": 22.6, "600 K": 24.3, "1000 K": 24.7}, "isochoric_specific_heat_at_298_K_J_per_g_K": 0.415, "mean_on_site_force_constant_N_per_m": {"Fe": 157, "Al": 162, "Ge": 156}, "rms_displacement_along_one_axis_at_298_K_Å": {"Fe": 0.071, "Al": 0.071, "Ge": 0.069}, "rms_displacement_along_one_axis_at_0_K_Å": {"Fe": 0.04, "Al": 0.047, "Ge": 0.038}, "rms_displacement_by_axis_at_298_K_Å": {"Fe": {"c": 0.071, "perpendicular to c": 0.071}, "Al": {"c": 0.07, "perpendicular to c": 0.072}, "Ge": {"c": 0.07, "perpendicular to c": 0.069}}}, "ground_state": {"method": "r²SCAN", "program": "dft", "energy_above_hull_meV_per_atom": 5, "magnetic_order": "ferromagnetic"}, "notes_on_the_results": {"notes": ["The zone's boundary is listed only where a wave doubles the cell. The softest mode there has 66% of its kinetic energy on Fe and 34% on Ge, and moves the atoms mostly perpendicular to c.", "The forces are those of its calculated ferromagnetic order at 0 K."]}, "run_times": {"this_property": ["r²SCAN single point (8 atoms, 1,024 k-points, spin-polarised): 2.2 min on 4 vCPUs (Intel Xeon).", "r²SCAN single point, 49 runs (spin-polarised): from 46 s (8 atoms, 1,024 k-points) to 15 min (32 atoms, 256 k-points) on 16 vCPUs, summing to 3.3 h.", "phonopy, phonon spectrum and thermal properties from given force constants (8 atoms): 2 s on 4 vCPUs (Intel Xeon).", "phonopy, phonon density of states from given force constants (8 atoms): 2 s on 4 vCPUs (Intel Xeon).", "phonopy, phonon dispersion from given force constants (8 atoms): 2 s on 4 vCPUs (Intel Xeon).", "Together these used 53 vCPU-hours."]}}